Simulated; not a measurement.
{"formula": "Ce4N2Te2Se", "space_group": "C2/m", "property": "orbital make-up of the electronic states", "method": {"name": "r²SCAN+rVV10, with Löwdin's projections of the states", "program": "our DFT code", "known_error": "In our tests on 61 crystals, our DFT code and VASP agreed within 0.05 eV on a centre and 1 point on a share nine times in ten, but another choice of orbitals often changes a share by 10 to 60% of itself, and typically moves a centre by 0.1 eV, or by 0.3 for an early metal's d and 0.7 for a metal's p."}, "notes": ["Our DFT code projects the states on free atoms' orbitals, made orthogonal by Löwdin's method, and our own script averages over energy, so counts and shares are approximate.", "A shell's centre is the mean energy of the middle 80% of its filled states, over all its element's atoms, and its marks are the means around their 10% and 90% points. Its count includes its share of the bonds, so a formally empty shell has one too.", "What a shell has below the lowest energy that is counted, as in the 2s bands of N, O and F, is left out, so its count can be short.", "Energies are from the Fermi level, and states are counted down to −12 eV, or −17 for Te 5s. A shell may have gaps between its marks, so its centre is a mean and needn't be a level. Weight in a distant band can pull a mark far out, and the centre too.", "Densities of states are of both spins, and are converged to about 5%, except beside narrow peaks and in dips. Those at the Fermi level are averaged over about 0.1 eV, so beside a steep edge they take in its tail.", "The rest of the states lies in shells that aren't named, such as most elements' outer s, or in no orbital, as between the atoms. Most metals' empty p shells aren't projected on, so their neighbours' counts and shares take in part of that weight.", "The d shell of Ce is wide enough to take in part of the neighbours' states, so its weight in the filled states and at the Fermi level can be too high.", "These states are calculated without spin–orbit coupling, which would split Ce 4f, Se 4p and Te 5p.", "The remaining notes are on the crystal's structure and ground state.", "r²SCAN leaves the 4f electron of trivalent Ce at the Fermi level, which can make an insulator a metal. A partly filled 4f shell has several states in r²SCAN, and a calculation can end in one that is up to 0.1 eV per atom above the lowest.", "r²SCAN+rVV10 can give a metal moments that are too large, or that the real one lacks, and can choose the wrong order."], "caution": "The crystal's structure or ground state is in some doubt; see the notes after the results.", "structure": {"cell": {"a": 15.772, "b": 4.1, "c": 7.647, "beta": 110.88}, "sites": [["Ce", "4i", 0.2127, 0, 0.1538], ["Ce", "4i", 0.462, 0, 0.2412], ["N", "4i", 0.3246, 0, 0.023], ["Te", "4i", 0.1332, 0, 0.5365], ["Se", "2a", 0, 0, 0]], "relaxed_in": "r²SCAN+rVV10", "starting_structure": "a calculated one from the Alexandria database"}, "values": {"filled_shells": {"Ce 5d": {"electrons_per_atom": 1.6, "centre_eV": -3.42, "lower_mark_eV": -5.8, "upper_mark_eV": -1.7}, "Ce 4f": {"electrons_per_atom": 1.2, "centre_eV": -0.54, "lower_mark_eV": -2.8, "upper_mark_eV": 0.0}, "N 2p": {"electrons_per_atom": 3.8, "centre_eV": -3.0, "lower_mark_eV": -3.9, "upper_mark_eV": -2.1}, "Te 5s": {"electrons_per_atom": 1.7, "centre_eV": -11.34, "lower_mark_eV": -11.6, "upper_mark_eV": -10.8}, "Te 5p": {"electrons_per_atom": 4.6, "centre_eV": -2.91, "lower_mark_eV": -4.3, "upper_mark_eV": -1.8}, "Se 4p": {"electrons_per_atom": 4.5, "centre_eV": -4.01, "lower_mark_eV": -4.7, "upper_mark_eV": -2.4}}, "states_at_the_fermi_level_per_eV_per_atom": null, "mean_states_per_eV_per_atom_in_ranges_from_the_fermi_level": {"−1.5 to 0 eV": 0.3, "−0.3 to 0 eV": 1.33, "0 to 0.3 eV": 0.26, "0 to 1.5 eV": 1.78}, "shares_at_the_fermi_level_percent": {"Ce 4f": 88, "Ce 5d": 10, "Te 5p": 1, "the rest": 1}, "states_at_the_fermi_level_per_eV_per_atom_of_its_element": null}, "ground_state": {"method": "r²SCAN+rVV10", "program": "our DFT code", "energy_above_hull_meV_per_atom": 0, "magnetic_order": "ferromagnetic", "kind_of_order_is_decided_in_this_method": false}, "notes_on_the_results": {"notes": ["No value is given for the states at the Fermi level, since the states vary too steeply with energy there for an average to describe them.", "Within 1.5 eV of the Fermi level the density of states, per eV and atom and averaged over about 0.1 eV, is highest (5.85) at the upper end of that range. Unaveraged, it is under 0.002, as in a gap or a very light band, from about −1.36 to −0.56 eV.", "The remaining notes are on the crystal's structure and ground state.", "The magnetic order is undecided, since the lowest states are too close to rank with confidence."]}, "run_times": {"this_property": ["Our DFT code, r²SCAN+rVV10 single point with density of states (9 atoms, 405 k-points, 2,601-point k-mesh for the density of states, spin-polarised): 8.2 min on 16 vCPUs (Intel Xeon)."]}}